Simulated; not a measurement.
{"material": "amorphous Be₀.₇Hf₀.₃O₁.₃ on 4H-SiC", "family": "amorphous insulators on GaN and silicon carbide", "design": {"channel": "4H-SiC", "host": "Be", "guest": "Hf", "share": 0.3, "nitrogen": 0}, "what": "one cell of amorphous Be₀.₇Hf₀.₃O₁.₃", "formula": "Be38Hf16O70", "method": "Quenched from the melt with the learned potential PET-MAD, which also gave the vibrations, and relaxed with its cell in r²SCAN (our DFT code). The gap with vibrations is from one snapshot, so its difference from the gap at rest is noisy. A gap is at Γ. It passes over one filled level for every 20 anions, and up to as many empty ones that are spread over fewer than ten atoms. The optical permittivity is from r²SCAN in VASP.", "check_against_measurements": {"summary": "Barriers for holes were compared with 18 photoemission values from three groups, mostly of simple oxides on GaN. A change of insulator within one group's values was 0.63 eV off, against 1.03 eV for predicting no change, but among the metal oxides alone it was hardly better than predicting no change. Barriers for electrons failed the same check (1.6 eV off, no better than no change), and oxynitrides, the interface's own dipole and the other properties are unchecked.", "properties": {"barrier for holes": {"bar": "missed, with an error in a change of 0.63 eV, where 0.5 was allowed and predicting no change gives 1.03", "least_change_taken_as_resolved": "0.65 eV"}}, "failed": {"barrier for electrons": "an error in a change of 1.63 eV, against a bar of 0.50 and 1.60 for predicting no change"}}, "known_limit": "Against 12 measured cases on GaN and SiC, ten of this method's conduction edges were within about 0.8 eV, as often high as low. MgO's was about 3 eV too low, and that of an oxide of Al and Ti 1.5 eV too high. So a change in the barrier for electrons between insulators was no better than predicting none.", "caveats": ["By our own rule, a cell is partly crystallised if its cations' strongest Bragg peak is over half a perfect crystal's. Glassy ones have 0.15 to 0.4 of it, and some lie between.", "The hybrid's gaps of these glasses can miss those of real films by about 2 eV either way. Silica's is 9.9 eV against a measured 8.9 (Afanas'ev and Stesmans, 2000), and MgO's barriers on GaN are 2.3 eV for holes and 0.1 for electrons, against a measured 1.2 and 2.8 (Supardan and colleagues, 2019)."], "quench_ps": 15.3, "partly_crystallised": false, "density_g_cm3": 5.807, "optical_permittivity_zz": 3.43, "gap_ev": {"r2scan": 5.032, "hse06": 6.173, "dielectric_dependent_pbe0": 7.352, "dielectric_dependent_pbe0_with_vibrations": 6.869}, "cations": {"Be": {"anions_around": 3.605, "median_bond_angstrom": 1.598}, "Hf": {"anions_around": 6.5, "median_bond_angstrom": 2.099}}, "largest_force_left_ev_angstrom": 0.044, "structure_from_learned_potential": {"lattice_angstrom": [[10.73, 0.0, 0.0], [0.0, 10.73, 0.0], [0.0, 0.0, 10.73]], "sites_fractional": [["Hf", 0.963, 0.5882, 0.5795], ["O", 0.4839, 0.3515, 0.6711], ["O", 0.3612, 0.8889, 0.1509], ["O", 0.1973, 0.8849, 0.8502], ["O", 0.6735, 0.8733, 0.3929], ["O", 0.5057, 0.095, 0.6896], ["O", 0.5532, 0.7976, 0.6385], ["Be", 0.7411, 0.9353, 0.9147], ["O", 0.6407, 0.4608, 0.0064], ["Hf", 0.5731, 0.7188, 0.4572], ["O", 0.7712, 0.2518, 0.9651], ["O", 0.5275, 0.0602, 0.2206], ["O", 0.4622, 0.2057, 0.437], ["O", 0.7334, 0.8173, 0.8243], ["Be", 0.2175, 0.2506, 0.7512], ["O", 0.8494, 0.4523, 0.509], ["Be", 0.6397, 0.0375, 0.7029], ["Be", 0.7997, 0.1694, 0.6192], ["Hf", 0.3744, 0.2005, 0.0182], ["Hf", 0.8435, 0.4983, 0.319], ["O", 0.6854, 0.6665, 0.0964], ["Be", 0.9502, 0.3427, 0.5099], ["Hf", 0.0038, 0.8349, 0.3584], ["Be", 0.277, 0.6178, 0.4779], ["Be", 0.3314, 0.4408, 0.3551], ["Hf", 0.8548, 0.4136, 0.8577], ["Be", 0.4047, 0.7867, 0.6383], ["Hf", 0.5718, 0.2365, 0.2951], ["O", 0.7039, 0.3818, 0.255], ["Be", 0.6276, 0.314, 0.0006], ["Be", 0.7024, 0.1893, 0.8457], ["Be", 0.9925, 0.6719, 0.8795], ["Hf", 0.0714, 0.0738, 0.5419], ["O", 0.4877, 0.7817, 0.8764], ["Hf", 0.3558, 0.894, 0.9588], ["Hf", 0.8982, 0.1556, 0.3262], ["Be", 0.1729, 0.0675, 0.119], ["O", 0.5271, 0.2752, 0.1043], ["O", 0.977, 0.7337, 0.7355], ["O", 0.1223, 0.5941, 0.8625], ["Be", 0.1016, 0.2787, 0.9827], ["O", 0.0432, 0.9816, 0.7014], ["Be", 0.6224, 0.3459, 0.7349], ["O", 0.0723, 0.9565, 0.1483], ["Hf", 0.1596, 0.7994, 0.6857], ["O", 0.4754, 0.4166, 0.319], ["Be", 0.7354, 0.0008, 0.4541], ["O", 0.1382, 0.8875, 0.4892], ["O", 0.1313, 0.7496, 0.2367], ["O", 0.505, 0.7058, 0.2648], ["Be", 0.1561, 0.6576, 0.988], ["Be", 0.2673, 0.4596, 0.0893], ["O", 0.754, 0.2653, 0.7208], ["Be", 0.4674, 0.4505, 0.5631], ["Be", 0.9733, 0.0487, 0.0982], ["O", 0.1471, 0.5458, 0.1112], ["O", 0.3477, 0.2452, 0.8287], ["O", 0.8601, 0.5937, 0.9075], ["O", 0.3586, 0.9764, 0.394], ["Be", 0.3868, 0.0098, 0.2494], ["O", 0.0648, 0.1622, 0.0669], ["O", 0.2401, 0.3336, 0.0289], ["Be", 0.8259, 0.7422, 0.7456], ["Be", 0.2105, 0.4294, 0.5828], ["O", 0.0324, 0.5359, 0.3379], ["O", 0.2186, 0.3499, 0.3149], ["O", 0.9108, 0.9889, 0.4237], ["O", 0.296, 0.7111, 0.997], ["Be", 0.1135, 0.4767, 0.7896], ["Be", 0.5956, 0.7976, 0.7808], ["Hf", 0.7083, 0.8114, 0.2065], ["O", 0.3207, 0.7065, 0.7285], ["O", 0.331, 0.4744, 0.5136], ["O", 0.225, 0.1666, 0.6123], ["O", 0.288, 0.1289, 0.1994], ["Be", 0.3734, 0.4064, 0.7786], ["O", 0.6944, 0.0481, 0.8356], ["O", 0.574, 0.2674, 0.8627], ["Be", 0.8294, 0.1343, 0.0192], ["O", 0.9158, 0.7138, 0.4496], ["Be", 0.6798, 0.557, 0.6482], ["O", 0.3943, 0.5309, 0.1199], ["O", 0.8889, 0.5344, 0.1364], ["Be", 0.3868, 0.6624, 0.8528], ["O", 0.6819, 0.9305, 0.0629], ["O", 0.2447, 0.0558, 0.9843], ["O", 0.478, 0.0411, 0.9803], ["Hf", 0.3855, 0.0883, 0.549], ["O", 0.5712, 0.5515, 0.5529], ["Be", 0.5726, 0.5012, 0.8848], ["O", 0.2274, 0.4055, 0.7265], ["O", 0.9789, 0.4548, 0.7311], ["Be", 0.0901, 0.4021, 0.3698], ["O", 0.7203, 0.1415, 0.3775], ["O", 0.2676, 0.5867, 0.3285], ["Be", 0.2079, 0.2093, 0.295], ["O", 0.0, 0.3875, 0.9766], ["O", 0.0858, 0.3989, 0.5214], ["O", 0.434, 0.5196, 0.8525], ["O", 0.9521, 0.3293, 0.3396], ["O", 0.9045, 0.0204, 0.9566], ["O", 0.8909, 0.8137, 0.2036], ["O", 0.0372, 0.7478, 0.9982], ["O", 0.3215, 0.9134, 0.62], ["Be", 0.0341, 0.8144, 0.1218], ["Be", 0.8001, 0.5992, 0.0411], ["O", 0.784, 0.6503, 0.6443], ["Be", 0.5682, 0.0156, 0.0892], ["Be", 0.4743, 0.2177, 0.7643], ["O", 0.3748, 0.7365, 0.4843], ["Be", 0.0122, 0.4896, 0.0776], ["O", 0.1032, 0.2125, 0.834], ["O", 0.1004, 0.1337, 0.3631], ["Hf", 0.0785, 0.0346, 0.8789], ["O", 0.6707, 0.4793, 0.773], ["O", 0.1493, 0.6422, 0.5647], ["Hf", 0.5737, 0.5202, 0.1897], ["Hf", 0.3323, 0.7034, 0.188], ["Be", 0.2971, 0.8723, 0.4733], ["O", 0.8516, 0.1086, 0.1581], ["O", 0.6989, 0.6215, 0.3351], ["Be", 0.1306, 0.5998, 0.26], ["O", 0.7306, 0.0448, 0.5936], ["O", 0.9254, 0.2008, 0.5494]]}, "structure_after_r2scan": {"lattice_angstrom": [[10.524, -0.033, 0.1], [-0.033, 10.783, -0.156], [0.1, -0.156, 10.884]], "sites_fractional": [["Hf", 0.9632, 0.5815, 0.5863], ["O", 0.4848, 0.3528, 0.6696], ["O", 0.3612, 0.8897, 0.1489], ["O", 0.191, 0.883, 0.8532], ["O", 0.6748, 0.8734, 0.3953], ["O", 0.5052, 0.0984, 0.682], ["O", 0.5577, 0.8049, 0.64], ["Be", 0.7466, 0.9419, 0.9114], ["O", 0.64, 0.4585, 0.0042], ["Hf", 0.5764, 0.7189, 0.4581], ["O", 0.7676, 0.2496, 0.9643], ["O", 0.5324, 0.0554, 0.2222], ["O", 0.46, 0.2101, 0.434], ["O", 0.7379, 0.8204, 0.8259], ["Be", 0.2129, 0.25, 0.7457], ["O", 0.8439, 0.4488, 0.5128], ["Be", 0.6374, 0.0341, 0.6995], ["Be", 0.7983, 0.1701, 0.6195], ["Hf", 0.3803, 0.2029, 0.0035], ["Hf", 0.8447, 0.4972, 0.3251], ["O", 0.6895, 0.67, 0.1009], ["Be", 0.9461, 0.3397, 0.5073], ["Hf", 0.9947, 0.8203, 0.3652], ["Be", 0.278, 0.6193, 0.4772], ["Be", 0.3333, 0.4405, 0.3541], ["Hf", 0.85, 0.4152, 0.866], ["Be", 0.407, 0.7918, 0.6375], ["Hf", 0.575, 0.2355, 0.2927], ["O", 0.7085, 0.3787, 0.2505], ["Be", 0.6267, 0.3131, 0.0017], ["Be", 0.698, 0.1874, 0.8448], ["Be", 0.9952, 0.6684, 0.8852], ["Hf", 0.0677, 0.0691, 0.5402], ["O", 0.4885, 0.7833, 0.8744], ["Hf", 0.3529, 0.8929, 0.96], ["Hf", 0.9031, 0.1498, 0.3249], ["Be", 0.1744, 0.0712, 0.1117], ["O", 0.53, 0.2689, 0.1045], ["O", 0.9816, 0.7306, 0.7439], ["O", 0.1248, 0.5877, 0.869], ["Be", 0.1007, 0.2802, 0.9827], ["O", 0.0454, 0.9826, 0.7005], ["Be", 0.6228, 0.3476, 0.735], ["O", 0.0745, 0.9578, 0.133], ["Hf", 0.1597, 0.8035, 0.6852], ["O", 0.4771, 0.4167, 0.3143], ["Be", 0.7404, 0.9994, 0.4553], ["O", 0.1342, 0.8832, 0.4871], ["O", 0.129, 0.7498, 0.2411], ["O", 0.5088, 0.7181, 0.2641], ["Be", 0.157, 0.6545, 0.9922], ["Be", 0.273, 0.4614, 0.0865], ["O", 0.7509, 0.2638, 0.7235], ["Be", 0.4686, 0.452, 0.5641], ["Be", 0.9704, 0.0469, 0.0932], ["O", 0.152, 0.5468, 0.1129], ["O", 0.3428, 0.2448, 0.8204], ["O", 0.8603, 0.5944, 0.9147], ["O", 0.3562, 0.9758, 0.3918], ["Be", 0.3844, 0.0101, 0.2468], ["O", 0.062, 0.1631, 0.0619], ["O", 0.2428, 0.3341, 0.0284], ["Be", 0.8298, 0.7411, 0.7514], ["Be", 0.2114, 0.4253, 0.5805], ["O", 0.0377, 0.5283, 0.3345], ["O", 0.2213, 0.3461, 0.3182], ["O", 0.9095, 0.9846, 0.4248], ["O", 0.2969, 0.7116, 0.9981], ["Be", 0.1118, 0.4738, 0.7911], ["Be", 0.5991, 0.8015, 0.7802], ["Hf", 0.6962, 0.8219, 0.2034], ["O", 0.3217, 0.7115, 0.7269], ["O", 0.3319, 0.4755, 0.5119], ["O", 0.2216, 0.1687, 0.6079], ["O", 0.2889, 0.1269, 0.1952], ["Be", 0.3714, 0.4087, 0.7753], ["O", 0.6893, 0.0472, 0.8311], ["O", 0.5658, 0.267, 0.8643], ["Be", 0.8283, 0.139, 0.0223], ["O", 0.9065, 0.6926, 0.4469], ["Be", 0.6799, 0.5555, 0.6514], ["O", 0.4002, 0.5343, 0.1183], ["O", 0.8909, 0.5397, 0.1442], ["Be", 0.3863, 0.6651, 0.8484], ["O", 0.6829, 0.932, 0.059], ["O", 0.2474, 0.0606, 0.9767], ["O", 0.479, 0.039, 0.9824], ["Hf", 0.3855, 0.0909, 0.5427], ["O", 0.5714, 0.5545, 0.558], ["Be", 0.5706, 0.503, 0.8872], ["O", 0.226, 0.4047, 0.722], ["O", 0.9746, 0.4541, 0.7356], ["Be", 0.0912, 0.3986, 0.3708], ["O", 0.7222, 0.1414, 0.3799], ["O", 0.2725, 0.5887, 0.328], ["Be", 0.2125, 0.2056, 0.2956], ["O", 0.9973, 0.3881, 0.9815], ["O", 0.0825, 0.4032, 0.5221], ["O", 0.4306, 0.5218, 0.8511], ["O", 0.9508, 0.3247, 0.3455], ["O", 0.8975, 0.0213, 0.9543], ["O", 0.8864, 0.8208, 0.2102], ["O", 0.034, 0.7402, 0.0073], ["O", 0.3206, 0.9164, 0.6169], ["Be", 0.0311, 0.817, 0.1256], ["Be", 0.8133, 0.6119, 0.0506], ["O", 0.786, 0.6493, 0.6515], ["Be", 0.5683, 0.0168, 0.0882], ["Be", 0.4717, 0.2203, 0.7562], ["O", 0.3779, 0.7378, 0.486], ["Be", 0.0143, 0.4908, 0.0822], ["O", 0.0997, 0.2143, 0.8334], ["O", 0.1035, 0.13, 0.3649], ["Hf", 0.0771, 0.0375, 0.8778], ["O", 0.6704, 0.4802, 0.7749], ["O", 0.148, 0.6457, 0.5627], ["Hf", 0.5795, 0.5187, 0.1897], ["Hf", 0.3349, 0.7061, 0.1873], ["Be", 0.2959, 0.8727, 0.4729], ["O", 0.8494, 0.1105, 0.1579], ["O", 0.6915, 0.6119, 0.3374], ["Be", 0.1347, 0.5978, 0.2608], ["O", 0.7329, 0.044, 0.5931], ["O", 0.9258, 0.2003, 0.5504]]}, "run_times": ["r²SCAN and HSE06 on the channel's crystal in our DFT code (8 atoms): 8 s on 16 vCPUs (Intel Xeon).", "melt, quench and vibrations of the glass with PET-MAD, 6 runs (124 atoms): 1,548 to 3,564 s each on 4 vCPUs (AMD EPYC, Intel Xeon).", "r²SCAN relaxation of the glass in our DFT code, 6 runs (124 atoms): 141 to 421 s each on 16 vCPUs (AMD EPYC, Intel Xeon).", "levels of the glass in our DFT code, once with HSE06 and twice with dielectric-dependent PBE0, 6 runs (124 atoms): 295 to 444 s each on 16 vCPUs (AMD EPYC).", "melt and quench of the insulator on the channel with PET-MAD, 10 runs (295 atoms): 850 to 1,586 s each on 16 vCPUs (AMD EPYC, Intel Xeon).", "r²SCAN relaxation of the stack in our DFT code, 10 runs (391 atoms): 220 to 431 s each on 16 vCPUs (AMD EPYC, Intel Xeon)."]}